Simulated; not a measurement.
{"material": "amorphous Zr₄₅Sr₃₃Al₁₇La₅ oxynitride with 38% N", "nominal_atomic_percent": {"Al": 7.36, "La": 2.16, "N": 21.56, "O": 35.17, "Sr": 14.28, "Zr": 19.47}, "how_its_cells_were_made": "The learned potential PET-MAD-S 1.6 cooled 6 melts of about 98 atoms (starting temperature 3700 to 4400 K) at 81 to 96 K/ps, with its pressure corrected to DFT's, to 45% of their starting temperature, and then to 300 K in a few ps. VASP, in r²SCAN+rVV10 without spin, then relaxed each glass's atoms and volume at 0 K. Springs kept the hot anions from pairing. So fast a quench leaves more disorder than a real glass has, and the composition may really crystallise or unmix.", "cells": 6, "density": {"method": "The volume that VASP's r²SCAN+rVV10 gave after the learned potential's quench.", "known_error": "It was 4% from the measured density (root mean square) in 45 oxide glasses and dense films.", "g_per_cm3": 4.7}, "thermal_conductivity": {"method": "Calculated by the harmonic theory of Allen and Feldman, in r²SCAN+rVV10 without spin, by our plane-wave PAW DFT code. That relaxed each cell's atoms again at its volume, to 0.003 eV/Å, and found its force constants by perturbation theory, at 500 eV and Γ. They were interpolated to 4×4×4 wavevectors, with the long-ranged forces of the Born charges. A mode's diffusivity sums its couplings to the others by the heat flux, and we gave that sum's delta function a Gaussian's standard deviation of 1 to 1.1 meV, which is four spacings of the lower half of the modes. The modes have Bose–Einstein statistics, and the structure is frozen at every temperature. Anharmonicity, the long free paths of sound waves, any electrons' heat and a film's interfaces are left out.", "known_error": "It usually reads low, and it failed its check on films. For about 55 bulk oxide glasses at room temperature, it gave a median 0.8 of the measured value, and 0.65 to 1.1 for eight in ten. About a quarter of those were measured as diffusivities, which we multiplied by our own heat capacities. For 19 oxide and nitride films the median was 0.8 too, but that range was 0.5 to 1.6, and it predicted the changes between one laboratory's films no better than assuming none. In–Zn and In–Ga–Zn oxides read 0.45 to 0.75, and no oxide of Hf or Zr could be checked. Other temperatures are nearly unchecked, and the cold values can be much lower still, as Si₃N₄'s was at 100 K.", "numerical_tests": "In tests on three to fourteen oxide cells each, other k-points, a higher cutoff or HSE06 moved the value at 300 K by under 2%. Twice the atoms moved Al₂O₃'s by 2%, and SiO₂'s by −1 ± 8%. VASP's force constants, with our own sum, agreed within 3% in two cells.", "cautions": ["Some of these results are doubtful; see the notes after them."], "at_300_k_w_per_m_k": 0.727, "its_standard_error_over_the_cells": 0.007, "by_cell_at_300_k_w_per_m_k": {"1": 0.75, "2": 0.711, "3": 0.735, "4": 0.737, "5": 0.708, "6": 0.721}, "thermal_diffusivity_at_300_k_mm2_per_s": 0.352, "by_temperature_w_per_m_k": {"100 K": 0.404, "150 K": 0.532, "200 K": 0.621, "250 K": 0.683, "300 K": 0.727, "400 K": 0.782, "500 K": 0.812, "600 K": 0.83}, "notes_on_the_results": {"cautions": ["In cells 2 and 5, some interpolated modes away from Γ are imaginary, and are left out."]}}, "minimum_thermal_conductivity": {"method": "Cahill and Pohl's formula, for comparison, with the speeds of sound from Voigt's averages of VASP's r²SCAN+rVV10 elastic constants. For those a learned potential proposed how the ions follow a strain.", "known_error": "For about 75 oxides and nitrides, the value at 300 K was a median 1.0 times the measured one, and 0.7 to 1.6 for eight in ten. Such cells' Young's moduli average about a fifth under the measured ones, so the speeds are probably a tenth low.", "longitudinal_and_transverse_speeds_km_per_s": [5.24, 2.72], "at_300_k_w_per_m_k": 0.86, "at_high_temperature_w_per_m_k": 0.96}, "thermodynamics": {"method": "Our harmonic sums over the same r²SCAN+rVV10 modes of our DFT code, at constant volume.", "known_error": "They weren't checked against measurements. They leave out anharmonicity, expansion, the glass transition and the configurational entropy.", "heat_capacity_j_per_g_k": {"100 K": 0.197, "150 K": 0.286, "200 K": 0.354, "250 K": 0.404, "300 K": 0.44, "400 K": 0.485, "500 K": 0.511, "600 K": 0.527}, "vibrational_entropy_at_300_k_j_per_k_and_mole_of_atoms": 21.5, "zero_point_energy_mev_per_atom": 64.6}, "vibrations": {"method": "Our sums over the same harmonic r²SCAN+rVV10 modes and Allen–Feldman diffusivities of our DFT code, with the cells pooled. A participation ratio is 1 where all atoms share a mode's energy equally.", "known_error": "They weren't checked against measurements. In four cells of various glasses, VASP's wavenumbers agreed within about 5 cm⁻¹ (root mean square). So small a cell describes the lowest band poorly, and overstates a localised mode's participation ratio.", "columns": ["per cent of the modes", "their mean diffusivity in mm²/s", "per cent of the conductivity at 300 K", "their mean participation ratio at Γ", "per cent of the infrared intensity at Γ, by the Born charges of every cell"], "by_wavenumber_per_cm": {"0 to 50": [2.2, 0.882, 7.0, 0.17, 0.2], "50 to 100": [8.7, 0.542, 17.2, 0.24, 1.1], "100 to 150": [11.0, 0.457, 17.9, 0.29, 2.0], "150 to 200": [9.9, 0.383, 13.2, 0.35, 3.4], "200 to 250": [8.7, 0.298, 8.7, 0.37, 4.4], "250 to 300": [8.2, 0.262, 6.8, 0.35, 7.5], "300 to 350": [7.8, 0.256, 6.0, 0.33, 9.2], "350 to 400": [6.7, 0.254, 4.8, 0.32, 9.7], "400 to 450": [6.2, 0.26, 4.2, 0.28, 10.4], "450 to 500": [5.7, 0.248, 3.4, 0.26, 10.4], "500 to 550": [5.1, 0.262, 3.0, 0.25, 9.8], "550 to 600": [4.4, 0.274, 2.4, 0.23, 10.4], "600 to 650": [3.6, 0.284, 1.9, 0.23, 6.9], "650 to 700": [3.0, 0.281, 1.4, 0.2, 4.8], "700 to 750": [3.4, 0.221, 1.1, 0.15, 3.8], "750 to 800": [2.6, 0.194, 0.7, 0.12, 2.5], "800 to 850": [1.4, 0.091, 0.1, 0.06, 1.2], "850 to 900": [0.7, 0.066, 0.0, 0.04, 1.4], "900 to 950": [0.5, 0.033, 0.0, 0.02, 0.7]}}, "dielectric_response": {"method": "Perturbation theory in r²SCAN+rVV10 by our DFT code, on a shifted 2×2×2 mesh, with the ions' part from the harmonic modes at Γ. One soft mode can dominate that part in a cell, so these are medians over every cell.", "known_error": "These weren't themselves checked against measurements. In 356 oxide cells both constants were a median 2% above those of a method in VASP, whose static constant erred by about 25% against measured oxides. That one was 1.6 to 1.8 times too high for five of nine films with much La or Zr, and only 0.4 to 0.6 of the four highest measured constants, those of Nb₂O₅, SrTa₂O₆, LaLuO₃ and a bismuth borate.", "electronic_dielectric_constant": 4.58, "static_dielectric_constant": 18.2, "mean_born_charges_e": {"Al": 2.65, "La": 3.94, "N": -2.93, "O": -2.41, "Sr": 2.55, "Zr": 4.33}}, "run_times": ["r²SCAN+rVV10 relaxation, perturbation theory with a field and Allen–Feldman sums in our DFT code, 6 runs (97 to 102 atoms): 501 to 625 s each on 16 vCPUs (AMD EPYC)."]}